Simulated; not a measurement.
{"formula": "Ba2CaTeO6", "space_group": "Fm-3m", "property": "point defect", "of": {"defect": "La on Ba's site"}, "method": {"name": "r²SCAN supercell at one k-point, searched from several starting structures in PBEsol, relaxed in VASP, given its energies by single points in our DFT code, corrected for its size, and set against HSE06's band edges", "program": "VASP 6.6.1 for the supercells' structures, with our DFT code for their energies, our DFT code for the band edges and the permittivity, and pydefect 0.10.1 for the correction", "known_error": "Twenty donors' levels were 0.15 eV from measured ones on average, but the seven deeper than 0.1 eV were 0.4 off and the worst 1.4; formation energies were 0.5 eV off for Schottky and Frenkel pairs, nearly all in halides, and a like calculation of neutral oxygen vacancies was 0.8 eV off. All those tests but the oxygen vacancies' had VASP's energies for the supercells, and not our DFT code's. The cells weren't relaxed again in our DFT code, which would usually change the energies only slightly."}, "notes": ["Charges from +1 to −1 were calculated, in a supercell of 60 atoms whose images lie 10.3 Å apart. There, at one mean-value k-point, away from Γ, VASP relaxed ten defect structures with PBEsol, and then, with r²SCAN, the best at each charge that the defect held. A relaxation stops, often at its first step in the second functional, once it is predicted to gain under 4 meV more in the first or 8 meV in the second, and that gain is counted. One that runs out of steps may have up to 50 meV left. The size correction (after Kumagai and Oba) uses a static permittivity of 17.1.", "This La has its usual valence at a charge of +1, so at −1 the last electrons may be trapped on the host's atoms beside it. Only the nearest neighbours are listed, so longer bonds may be left out. HSE06 often makes so wide a gap too narrow, by a few tenths of an eV or, in the widest, by over 2 eV, so levels may lie further from one edge or both than is given, and one just inside the true gap may be missed. The edges' error also passes into the formation energies of charged states, and of those with a shallow or localised carrier.", "The remaining notes are on the crystal's structure and ground state.", "The gap in r²SCAN is typically 20 to 30% too narrow, by our tests."], "caution": "Some of these results are doubtful; see the notes after them.", "values": {"host_band_gap_eV": 5.22, "stable_charges": [1], "further_charges_may_be_stable": true, "transition_levels": [], "formation_energy_with_fermi_level_at_valence_band_top_eV": {"+1": -2.06}, "formation_energy_with_fermi_level_in_mid_gap_eV": 0.55, "growth_for_these_energies": {"favours_the_defect": "most", "chemical_potentials_from_elements_at_0_K_eV": {"La": -6.4, "Ba": -4.83}, "in_equilibrium_with": ["elemental Te", "solid Ca₃TeO₆ from the Materials Project", "solid La₆TeO₁₂ (structure by analogy)"]}}, "structure": {"cell": {"a": 8.409}, "sites": [["Ba", "8c", 0.25, 0.25, 0.25], ["Ca", "4a", 0, 0, 0], ["Te", "4b", 0.5, 0.5, 0.5], ["O", "24e", 0.2705, 0, 0]], "relaxed_in": "r²SCAN", "starting_structure": "a calculated one from the Materials Project"}, "ground_state": {"method": "r²SCAN", "program": "our DFT code", "energy_above_hull_meV_per_atom": 0, "magnetic_order": "none"}, "notes_on_the_results": {"notes": ["Aligned by the mean electrostatic potential, HSE06's valence-band top lies 0.81 eV below r²SCAN's, and its conduction-band bottom 0.29 eV above r²SCAN's, whose gap is 4.13 eV with the supercell's settings. These values leave out spin–orbit coupling, which hardly changes the ground state's gap. Unless it is said below, a deep level stays put while those edges move, so its depth changes by that edge's shift.", "The formation energies and levels are from single points in our DFT code with r²SCAN, at the same k-point, on the structures that VASP relaxed: the perfect cell's and the defect's at charges of +1, 0 and −1. The elements' energies are our DFT code's too, as the chemical potentials are. The structures, the spins, the orbitals that decide which states count and the relaxation that follows a capture are VASP's. So are r²SCAN's own gap and band edges above.", "At a charge of +1, it has 12 O at 2.80 to 2.91 Å, where Ba had 12 O at 2.98 Å. At a charge of −1, it has 8 O at 2.16 to 3.05 Å, where Ba had 12 O at 2.98 Å (of which 4 O are now 3.19 to 3.27 Å away), and one O atom has moved 0.9 Å towards the defect's site.", "The following capture's numbers are only for information, and aren't settled, since the energy of one of its two charges isn't. At a charge of −1 the defect can capture a hole from the valence-band top, which frees 3.77 eV. The atoms then move, by 3.3 amu^½ Å in mass-weighted distance, and give 1.25 eV to phonons, so the emission peaks at 2.52 eV. Of that relaxation, 0.35 eV is the correction for the cell's size, mostly for the ions' polarisation beyond it. The motion and its forces are only those within the cell. By the forces that set off that motion, the phonons' mean energy is 61 meV, and so the Huang–Rhys factor is 21. That makes the band 0.65 eV wide at half its height in the cold, and 0.71 eV at 300 K. The two states' parabolas cross 1.3 eV up, which is the classical barrier to capture without light. Any error in HSE06's gap passes into these energies. This capture is at the level (0/−1), 3.77 eV above the valence-band top and 1.45 eV below the conduction-band bottom. That isn't among the levels above, since the state at a charge of 0 misses being stable by 0.34 eV where it comes nearest. In that state, with one unpaired electron and 82% of the atoms' spin on one Te and five O, it has 10 O at 2.45 to 3.15 Å, where Ba had 12 O at 2.98 Å (of which 2 O are now 3.19 Å away).", "Where La has a partly filled d or f shell, its levels are less sure, since r²SCAN misplaces such a shell. Not every starting structure settled in the search for a distortion that traps an electron at a charge of +1, so a lower state at a charge of 0 may have been missed.", "These further numbers aren't settled. At a charge of 0 the search for a trapped electron found one that is bound by 1.33 eV, but without the electron that structure relaxes in PBEsol to 0.14 eV below the counted one at +1. The distortion that traps the electron costs 1.53 eV, so that its light would peak at 2.37 eV.", "At a charge of −1, but for the move of the conduction-band bottom to HSE06's, electrons are bound hardly more deeply than in the perfect crystal, if at all, and may lie on the host. So that charge isn't counted. Whether a charge more negative than +1 is stable isn't known, since that turns on an energy that this method can't give.", "These numbers aren't settled, and are only for information. With the Fermi level at the valence-band top, the formation energy came out at 2.39 eV at a charge of 0 and 6.16 eV at −1. Counted from the valence-band top, the runs put the level (+1/−1) at 4.11 eV.", "O₂ is taken as no richer than at 1000 K and 1 bar, and all else is at 0 K. With the Fermi level less than 2.06 eV above the valence-band top its energy is below zero, so it would form until it had pushed the Fermi level back."]}, "run_times": {"this_property": ["Our DFT code, HSE06 single point with band energies (10 atoms, 4×4×4 k-mesh, bands at 1 k-point): 30 s on 16 vCPUs (AMD EPYC).", "Our DFT code, r²SCAN single point with band energies (10 atoms, 5×5×5 k-mesh, bands at 4 k-points): 4 s on 4 vCPUs (AMD EPYC).", "Our DFT code, r²SCAN DFPT Γ-point phonons, permittivity and Born charges with their ground state (10 atoms, 4×4×4 k-mesh, further k-points of its own for the field's response): 63 s on 4 vCPUs (Intel Xeon Platinum 8488C).", "pydefect, finite-size charge corrections, 15 runs: 2 to 4 s each on 4 vCPUs, summing to 32 s.", "Our DFT code, r²SCAN single point, 4 runs (60 atoms, 1 k-point): from 24 s to 52 s (spin-polarised) on 4 vCPUs (Intel Xeon), summing to 2.3 min.", "Its runs, timed or not, include those on the perfect crystal, and any on an element, but not those behind its hull of competing phases."]}}